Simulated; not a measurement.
{"formula": "TaV2W3", "space_group": "P4/mmm", "property": "optical response and colour of a metal", "method": {"name": "r²SCAN", "program": "dft", "known_error": "In our tests on 21 metals, its reflectance near 633 nm missed the measured one by 4 percentage points in the median, but by 19 to 28 in copper, TiN and AuAl₂, and in an earlier test by 38 in VN."}, "notes": ["The spectrum is that of independent particles, without local fields or spin–orbit coupling. The free electrons' damping isn't calculated, but taken as 0.1 eV. The transitions between bands are smeared by 0.1 eV, and their lifetimes, which would smooth peaks and dips, are left out.", "A reflectance is a flat surface's at normal incidence, and the colour is that of its mirror reflection in daylight. They and ε are means over polarisations. The film is free-standing and has that mean ε, and the sunlight is AM1.5G. The sphere is far smaller than the wavelength, and a value for a range is a mean over photon energy.", "The lowest plasmon is taken as the first energy at which ε₁ rises through zero with an ε₂ under 2, or under 5 if that zero is sharp. The strongest peak of energy loss can lie far higher. Over 8 eV ε₁ often grazes zero, so the plasmon can be many eV wide, and another zero could have counted. Its energy hasn't been tested against measurement."], "structure": {"cell": {"a": 3.122, "c": 9.381}, "sites": [["Ta", "1a", 0, 0, 0], ["V", "2g", 0, 0, 0.3373], ["W", "1d", 0.5, 0.5, 0.5], ["W", "2h", 0.5, 0.5, 0.1783]], "relaxed_in": "r²SCAN", "starting_structure": "a calculated one from the Alexandria database"}, "values": {"unscreened_plasma_energy_of_free_electrons_eV": 7.09, "least_unscreened_plasma_energy_over_polarisations_eV": 6.3, "polarisation_of_plasmon_and_onset": "across c", "lowest_plasmon_eV": 15.21, "interband_onset_eV": null, "reflectance_percent": {"450 nm": 54, "550 nm": 54, "633 nm": 57, "650 nm": 58}, "permittivity_at_633_nm": {"ε1": -1.2, "ε2": 23}, "interband_ε2": {"0.5 eV": 39, "0.75 eV": 26, "1 eV": 26, "1.25 eV": 23, "1.5 eV": 24, "2 eV": 22, "3 eV": 20, "5 eV": 22}, "plasmonic_quality_−ε1/ε2_at_633_nm": 0.05, "colour_CIELAB": {"L*": 79, "a*": 1, "b*": 1, "C*": 1}, "sunlight_absorbed_by_an_opaque_piece_percent": 35, "daylight_through_a_10_nm_film_percent": 20, "width_of_hyperbolic_range_eV": 0.0, "absorption_of_a_small_sphere_in_water_um2_per_um3": {"400 to 700 nm": 12, "700 to 1350 nm": 4.8}, "mean_interband_ε2_from_800_to_2500_nm": 26}, "ground_state": {"method": "r²SCAN", "program": "dft", "energy_above_hull_meV_per_atom": 67, "magnetic_order": "none"}, "notes_on_the_results": {"notes": ["The free electrons' plasma energy is 7.09 eV (7.4 across c and 6.3 along c). The plasmon is given for light polarised across c, where the crystal conducts best. That polarisation's ε₁ first rises through zero at 2.04 eV, but with an ε₂ of 23 that is too damped to count as a plasmon. The lowest zero that is sharp, or has little loss, is the plasmon at 15.21 eV.", "Up to 8 eV, the mean ε₂ of the transitions between bands has a local peak of 22 at 5.0 eV. For light polarised across c, the ε₂ of the transitions between bands is already over 1 at 0.3 eV, the lowest energy that is looked at, so no onset is given. A clear window, in which it stays under 1 just above the plasmon, is looked for only where the plasmon lies under 5 eV.", "The absorption of a small sphere of it in water has no strong, clear peak between 0.5 and 5 eV, but rises to 25 μm² per μm³ by 5 eV. The sphere's plasmon needs ε₁ near −3.5 and a small ε₂.", "From 3.42 eV to 3.76 eV, ε₁ is negative for one polarisation and positive for another, and that is the widest of several such stretches. But to count as hyperbolic it has to be larger in size than ε₂ in both, and no such range is 0.05 eV wide. Within that stretch it comes nearest at 3.61 eV, where ε is −0.63 + 19i across c and 0.71 + 20i along c."]}, "run_times": {"this_property": ["r²SCAN single point with independent-particle optics (6 atoms, 600 k-points, 300-point k-mesh for the optics, 101 bands, k·p interpolation between the k-points): 61 s on 4 vCPUs (AMD EPYC)."]}}